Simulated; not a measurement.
{"formula": "Ba2IrO4", "space_group": "P2_1/c", "property": "electric field gradients and quadrupole couplings", "method": {"name": "r²SCAN", "program": "dft", "known_error": "These runs use the DFT code's usual PAW data, as the ground state did."}, "notes": ["The gradients are for atoms at rest. Vzz is the tensor's principal value of largest size. A coupling is the size of eQVzz/h, for the isotope's tabulated quadrupole moment Q (Stone, IAEA, INDC(NDS)-0833, 2021). A site's number counts its element's sites in the structure's order.", "Spin–orbit coupling is left out, which can move the gradients at and beside Ir. In our tests it moved some heavy elements' by next to nothing, and Bi's in Bi₂Se₃ by over half.", "The gradients are those of the magnetic state, whose order, uneven filling of the orbitals or slight distortion can give a site a gradient or an asymmetry that the structure's symmetry forbids. Where it makes a site's atoms differ, the largest is given. An NQR line leaves out the hyperfine field of that order, which would split it.", "The gradient at Ir depends on how its open d shell is filled, which spin–orbit coupling, left out here, can change. In our tests on four salts of Fe with nearly degenerate d orbitals, the splittings were mostly 1.6 to 3 times too large.", "The remaining notes are on the crystal's structure and ground state.", "With spin–orbit coupling a gap in r²SCAN is usually too narrow, so it needn't be nearer the real one than the gap without.", "The magnetic orders were compared without spin–orbit coupling, which is strong on Ir, and can change which is lowest.", "r²SCAN can choose the wrong magnetic order, or give one to a crystal that really has none."], "caution": "Some of these results are doubtful; see the notes after them.", "structure": {"cell": {"a": 6.576, "b": 7.483, "c": 11.826, "beta": 118.47}, "sites": [["Ba", "4e", 0.0013, 0.0411, 0.2798], ["Ba", "4e", 0.3529, 0.6757, 0.5816], ["Ir", "4e", 0.3328, 0.1953, 0.5868], ["O", "4e", 0.0631, 0.2424, 0.0981], ["O", "4e", 0.2485, 0.1524, 0.938], ["O", "4e", 0.3493, 0.6931, 0.8716], ["O", "4e", 0.3775, 0.5026, 0.1951]], "relaxed_in": "r²SCAN", "starting_structure": "a guess, made by putting other elements into another crystal's structure, and relaxing or resizing it with learned potentials"}, "values": {"sites": {"Ba1": {"Vzz_1e21_V_per_m2": 7.83, "asymmetry": 0.36, "isotope": "137Ba", "quadrupole_coupling_size_MHz": 44.7, "highest_NQR_line_MHz": 22.8}, "Ba2": {"Vzz_1e21_V_per_m2": -14.1, "asymmetry": 0.69, "isotope": "137Ba", "quadrupole_coupling_size_MHz": 80.2, "highest_NQR_line_MHz": 43.1}, "Ir": {"Vzz_1e21_V_per_m2": 42.0, "asymmetry": 0.12, "Vzz_axis": "at 81° to its shortest bond (to O)", "isotope": "191Ir", "quadrupole_coupling_size_MHz": 829, "highest_NQR_line_MHz": 415}, "O1": {"Vzz_1e21_V_per_m2": -5.33, "asymmetry": 0.88, "isotope": "17O", "quadrupole_coupling_size_MHz": 3.3, "highest_NQR_line_MHz": 0.89}, "O2": {"Vzz_1e21_V_per_m2": 5.13, "asymmetry": 0.69, "isotope": "17O", "quadrupole_coupling_size_MHz": 3.18, "highest_NQR_line_MHz": 0.884}, "O3": {"Vzz_1e21_V_per_m2": 5.22, "asymmetry": 0.89, "isotope": "17O", "quadrupole_coupling_size_MHz": 3.23, "highest_NQR_line_MHz": 0.87}, "O4": {"Vzz_1e21_V_per_m2": -5.72, "asymmetry": 0.95, "isotope": "17O", "quadrupole_coupling_size_MHz": 3.54, "highest_NQR_line_MHz": 0.945}}}, "ground_state": {"method": "r²SCAN", "program": "dft", "energy_above_hull_meV_per_atom": 67, "magnetic_order": "antiferromagnetic"}, "notes_on_the_results": {"notes": ["Among the atoms of Ir, Vzz lies along 2 different directions.", "By Löwdin's projections in the DFT code, Ir's d orbitals hold 6.93 electrons, and dxy + dx²−y² − (dxz + dyz)/2 − dz² is −0.74, with z along the axis of Vzz. These counts move charge from anions to cations, so they compare only between sites with like neighbours, and to about 0.03 electron. A positive imbalance makes Vzz more positive, but uneven p orbitals, which aren't counted, often outweigh it.", "The gradient at Ir is less sure than the known error says.", "Where the asymmetry is near 1, Vzz's sign and axis say little.", "The remaining notes are on the crystal's structure and ground state.", "Another structure of this formula, one built by analogy with a form of Sr₂IrO₄, in space group I4_1/acd, lies 55 meV per atom below the crystal.", "Another structure of this formula, one from the Materials Project in space group I4/mmm, lies 53 meV per atom below the crystal.", "The ground state's band edges weren't searched for again with spin–orbit coupling, so its gap with that may be too wide.", "Without a U, the gap in r²SCAN of a compound with moments on an open d shell can be several times too narrow."]}, "run_times": {"this_property": ["r²SCAN single point with electric field gradients (56 atoms, 45 k-points, spin-polarised): 61 s on 16 vCPUs (Intel Xeon).", "r²SCAN single point (56 atoms, 45 k-points, spin-polarised): 4.3 min on 16 vCPUs (AMD EPYC).", "Together these used 85 vCPU-minutes."]}}